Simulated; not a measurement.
{"formula": "LaRh2Al5", "space_group": "Immm", "property": "Bader charges", "method": {"name": "r²SCAN, with Bader's analysis of the density", "program": "our DFT code", "known_error": "In our tests on over 100 crystals, our DFT code's and VASP's mean charges of an element differed by 0.01 e in the median, and by about 0.3 e at most, in perchlorates, where our DFT code's match a calculation with all the electrons."}, "notes": ["Sites are numbered by element in the order of the structure's list, and are given only where an element's atoms differ by 0.05 e or more.", "A Bader charge is not an oxidation state: in a salt it's usually smaller, and in an alloy it also counts how the atoms share the space.", "Our own script averages the atoms' charges, and gives any maximum of the density on a bond between two like atoms of a non-metal or metalloid to those atoms.", "Electrons between the atoms, as in an electride, count as an atom's unless the density has a maximum there."], "structure": {"cell": {"a": 4.097, "b": 7.223, "c": 9.879}, "sites": [["La", "2a", 0, 0, 0], ["Rh", "4j", 0.5, 0, 0.2618], ["Al", "2d", 0.5, 0, 0.5], ["Al", "8l", 0, 0.188, 0.3418]], "relaxed_in": "r²SCAN", "starting_structure": "a calculated one from the Alexandria database"}, "values": {"mean_charges_e": {"La": 1.51, "Rh": -4.01, "Al": 1.3}, "charges_of_unlike_sites_e": {"Al1": 1.45, "Al2": 1.27}, "mean_basin_volumes_Å3": {"La": 22.8, "Rh": 34.6, "Al": 10.8}}, "ground_state": {"method": "r²SCAN", "program": "our DFT code", "energy_above_hull_meV_per_atom": 40, "magnetic_order": "none"}, "run_times": {"this_property": ["Our DFT code, r²SCAN single point with Bader charges (8 atoms, 576 k-points): 22 s on 4 vCPUs (AMD EPYC)."]}}